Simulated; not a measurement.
{"formula": "CaPdBi3", "space_group": "Amm2", "property": "Bader charges", "method": {"name": "r²SCAN+rVV10, with Bader's analysis of the density", "program": "our DFT code", "known_error": "In our tests on over 100 crystals, our DFT code's and VASP's mean charges of an element differed by 0.01 e in the median, and by about 0.3 e at most, in perchlorates, where our DFT code's match a calculation with all the electrons."}, "notes": ["Sites are numbered by element in the order of the structure's list, and are given only where an element's atoms differ by 0.05 e or more.", "A Bader charge is not an oxidation state: in a salt it's usually smaller, and in an alloy it also counts how the atoms share the space.", "Our own script averages the atoms' charges, and gives any maximum of the density on a bond between two like atoms of a non-metal or metalloid to those atoms.", "Electrons between the atoms, as in an electride, count as an atom's unless the density has a maximum there.", "The values leave out spin–orbit coupling."], "values": {"mean_charges_e": {"Ca": 1.4, "Pd": -0.7, "Bi": -0.23}, "charges_of_unlike_sites_e": {"Bi1": -0.16, "Bi2": -0.01, "Bi3": -0.54}, "mean_basin_volumes_Å3": {"Ca": 15.4, "Pd": 22.2, "Bi": 34.4}}, "structure": {"cell": {"a": 4.502, "b": 4.904, "c": 12.752}, "sites": [["Ca", "2a", 0, 0, 0], ["Pd", "2a", 0, 0, 0.3469], ["Bi", "2a", 0, 0, 0.7276], ["Bi", "2b", 0.5, 0, 0.2163], ["Bi", "2b", 0.5, 0, 0.4822]], "relaxed_in": "r²SCAN+rVV10", "starting_structure": "a calculated one from the Alexandria database"}, "ground_state": {"method": "r²SCAN+rVV10", "program": "our DFT code", "energy_above_hull_meV_per_atom": 84, "magnetic_order": "none"}, "run_times": {"this_property": ["Our DFT code, r²SCAN+rVV10 single point with Bader charges (5 atoms, 640 k-points): 51 s on 4 vCPUs (Intel Xeon)."]}}